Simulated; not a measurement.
{"property": "capture of carriers at a defect's level", "host": "α-quartz SiO₂", "formula": "SiO2", "space_group": "P3_221", "defect": "Al on a site of Si next to Mg on a site of Si", "symbol": "Al_Si–Mg_Si", "level": "(0/-1)", "series": ["Capture at the levels of Al_Si–Mg_Si in α-quartz SiO₂", "Capture at the (0/-1) level of Al_Si in α-quartz SiO₂, alone and with a neighbouring defect", "Capture at the (0/-1) level of Mg_Si in α-quartz SiO₂, alone and with a neighbouring defect"], "method": "Every value is calculated by DFT, and not measured, in our plane-wave PAW DFT code. Each is under its method's name: the screened hybrid HSE06; DD-r²SCAN, which is r²SCAN with a share of 1/ε∞ = 0.417 of unscreened exact exchange; the middle-range hybrid HISS; or plain r²SCAN, whose gap is too narrow. The cell has 144 sites, on r²SCAN's lattice, with one mean-value k-point and smooth cutoffs centred on 510 eV (HSE06 and HISS) and 540 eV (DD-r²SCAN and r²SCAN). Each charge's start came from a search of many sites, shapes and spins in r²SCAN and HSE06, on an earlier build. HSE06 relaxed those starts. To find two states that a downhill path joins, one charge's structure is then given the other charge and relaxed. Each method relaxed both states at those spins, and followed each along the line through the minima, with closed shells kept unpolarised. Lower electronic states were searched for at both minima's structures, and not at the other points. The points take a looser SCF tolerance than the default, which moved a test's energy by under 0.2 meV. Where the carrier leaves its orbital on the defect, the difference of the two curves is extended as a straight line. Levels have Kumagai and Oba's correction (Phys. Rev. B 89, 195205), and count from that method's own band edges. The ions beyond the cell are added, as a second vibration that a point charge displaces, to the relaxation energies, Huang–Rhys factors, light, barriers and cross-sections. Cross-sections follow Alkauskas, Yan and Van de Walle (Phys. Rev. B 90, 075202), on each method's anharmonic curves. All take HSE06's electron–phonon coupling with the bands within 26 meV of the edge, uncorrected for the cell's charge, and a point charge's Sommerfeld factor at HSE06's harmonic mean mass. That analysis is by our own code. There is no spin–orbit coupling, dispersion term, vibrational entropy or narrowing of the gap by vibrations.", "lab_check": {"result": "This kind missed most of the marks that were set before it was compared with measurements. Only its levels passed. The figures are HSE06's, mostly for Si, Ge and GaN, and no gate oxide or silicon nitride was checked.", "levels": "Passed in HSE06 and DD-r²SCAN, and missed in the other two. 55 of 57 were found, and missed by 0.13 eV on average (10% of the gap), and by up to 0.67. DD-r²SCAN's missed by 0.13, HISS's by 0.18 and r²SCAN's by 0.28. Differences within a host missed by 0.14 eV, which is 90% of their mean size, though those over 0.2 eV had the right sign in 93% of pairs. The only three in oxides (Ga₂O₃ and ZnO) were all about 0.4 eV too shallow (34 to 71% of their depth). HSE06's gaps of GaN and AlN are 8% too narrow, and the other hybrids' 5 to 16% too wide. Oxides' gaps may be further off.", "relaxation_energies": "Missed. 20 were too large by 0.17 eV on average (53% of the measured mean), as an offset and not a factor, and the other hybrids' were larger still. In GaN about 0.07 eV of that comes from how the measured ones are defined. Changes within a host were good to 28%, and those over 0.1 eV had the right sign in 96% of pairs. Ten phonon energies were 37% too low, largely as they leave out the ions beyond the cell.", "light": "Missed. All 16 energies were too low, by 0.45 eV on average (17%; DD-r²SCAN's missed by 12% and HISS's by 11%) and by up to 1.3 in ZnO, though changes over 0.2 eV within a host all had the right sign. Ten widths in GaN were within 11% on average, but their order was unreliable.", "cross_sections": "Missed badly. 30 of 44 got a value. The 16 that release under three times their relaxation energy were off by a median factor of 10, and by up to 10⁵. The other 14 were off by a median factor of about 6,000, and by up to 10¹⁰ or more, nearly all too low, as were all 7 at attractive centres.", "barriers": "Missed. The cross-sections' own had a value for only 11, which missed by 0.02 eV on average, or as much as their size. Of the 16 classical barriers on the curves, 8 were under 0.1 eV, and the rest were 0.12 to 2.3 eV. So a high barrier or a small cross-section here doesn't show that the real capture is slow."}, "known_error": "A random sample, of 69 levels of 25 defects, was repeated in HSE06 in a cell about twice as large, at one k-point. In gaps over 2 eV the levels moved by 0.3% of the gap on average, the relaxation energies by 1.5% of their mean and the barriers by 5% of theirs. In narrower gaps those were 1.3%, 7% and 27%, the last mostly in a few cases. Cross-sections typically moved under twofold, but at worst by over 10⁵ (in Ge). By the later, fuller set of those repeats, about one in nine distances between the minima, and one in seven Huang–Rhys factors, moved by 10% or more. Searching 26 crossings in all coordinates changed their barriers by about 20% of their mean, and lowered 5 by over 0.1 eV. In a small cell, VASP's HSE06 repeated 172 sums of the two relaxation energies to 0.3% of their mean in the wider gaps, and to 0.5% in the narrower. In one more it ended in another electronic state, and was 55% higher. A barrier that rests on an extended curve is rough. Searching 61 defects again, with three times the random moves, found a lower state at 7 of their 183 stable charges (4%).", "definitions": "Q is the mass-weighted distance along the straight line from the higher charge's minimum (x = 0) to the lower's (x = 1). A charge's relaxation energy is its energy at the other's structure above its own minimum. Its phonon energy is from the cell's curvature along Q about that minimum, and its Huang–Rhys factor counts the phonons in its relaxation. A barrier on the curves is the least classical energy at which the two states meet, with the carrier at its band's edge. Tunnelling or a crossing off the line can make a real activation energy far lower, and a repulsive centre's field adds to it. Marcus's is (released − λ)²/4λ, for the mean relaxation energy λ, where the two are within twofold. A capture is inverted if it releases more than the final charge's relaxation energy. Light's energies are vertical ones, between the level and that band's edge. They're given where they lie in the gap and both charges keep the carrier on the defect, and don't show that it glows. A width is at half height, for a Gaussian. It takes one vibration along the line for all those in the cell, and so is narrower than they would give wherever soft and stiff ones both take part. A cross-section is for direct capture by many phonons alone, into one final structure, and is the coefficient over √(3kT/m), with the density-of-states mass. It leaves out capture through excited or hydrogen-like states, other vibrations, Auger capture and light, so a real one can be far larger. The carrier is taken to be in its band, though many oxides trap holes by themselves. A host's atom between the sites, with an empty site beside it, has sometimes just swung aside by about 1 Å, with its bonds whole. A small v is a vacancy.", "notes_with_values_in_HSE06_unless_they_name_another_method": ["Some of these results are doubtful; see the notes after them."], "band_gap_eV": {"HSE06": 7.82, "DD-r²SCAN": 10.58, "HISS": 8.97, "r²SCAN": 6.61}, "level_above_valence_band_eV": {"HSE06": 2.41, "DD-r²SCAN": 4.06, "HISS": 3.01, "r²SCAN": 1.57}, "distance_between_the_minima_u½Å": {"HSE06": 4.24, "DD-r²SCAN": 4.68, "HISS": 4.46, "r²SCAN": 3.66}, "longest_move_of_an_atom_Å": {"HSE06": 0.44, "DD-r²SCAN": 0.5, "HISS": 0.45, "r²SCAN": 0.41}, "part_of_each_relaxation_energy_from_ions_beyond_the_cell_eV": 0.33, "states": [{"charge": 0, "net_spin_μB": 1, "structure_in_HSE06": "One Mg lies between the sites, with 4 O at 1.86 to 2.36 Å. One Al lies 0.39 Å from a 4-fold site of Si, with 4 O at 1.68 to 2.03 Å. One O lies between the sites, with 1 O at 1.30 Å and 1 Al at 2.03 Å. One O lies between the sites, with 1 Si at 1.65 Å, 1 Al at 1.74 Å and 1 Mg at 2.36 Å. A 2-fold site of O is empty, 3.69 Å from the Mg, 1.99 Å from the Al and 3.88 Å from the O. A 4-fold site of Si is empty, 1.58 Å from the Mg, 2.85 Å from the Al and 1.63 Å from the O. A 2-fold site of O is empty, 1.64 Å from the Mg, 1.51 Å from the Al and 1.66 Å from the O.", "relaxation_energy_eV": {"HSE06": 1.44, "DD-r²SCAN": 1.95, "HISS": 1.88, "r²SCAN": 0.92}, "phonon_energy_meV": {"HSE06": 28, "DD-r²SCAN": 28, "HISS": 28, "r²SCAN": 26}, "Huang_Rhys_factor": {"HSE06": 42.0, "DD-r²SCAN": 61.0, "HISS": 59.0, "r²SCAN": 26.0}}, {"charge": -1, "net_spin_μB": 0, "structure_in_HSE06": "One Al lies 0.47 Å from a 4-fold site of Si, with 4 O at 1.70 to 1.82 Å. One O lies between the sites, with 1 O at 1.44 Å, 1 Al at 1.82 Å and 1 Mg at 2.04 Å. One O lies between the sites, with 1 Si at 1.62 Å and 1 Al at 1.76 Å. A 2-fold site of O is empty, 3.71 Å from the Mg, 2.08 Å from the Al and 3.63 Å from the O. A 4-fold site of Si is empty, 1.14 Å from the Mg, 2.82 Å from the Al and 1.40 Å from the O. A 2-fold site of O is empty, 1.43 Å from the Mg, 1.52 Å from the Al and 1.32 Å from the O.", "relaxation_energy_eV": {"HSE06": 2.24, "DD-r²SCAN": 2.47, "HISS": 2.39, "r²SCAN": 1.78}, "phonon_energy_meV": {"HSE06": 38, "DD-r²SCAN": 38, "HISS": 38, "r²SCAN": 34}, "Huang_Rhys_factor": {"HSE06": 53.0, "DD-r²SCAN": 59.0, "HISS": 57.0, "r²SCAN": 45.0}}], "electron_capture": {"reaction": "Al_Si–Mg_Si(0) + e⁻ → Al_Si–Mg_Si(-1)", "centre": "neutral", "energy_released_eV": {"HSE06": 5.41, "DD-r²SCAN": 6.52, "HISS": 5.97, "r²SCAN": 5.04}, "barrier_on_the_curves_eV": {"DD-r²SCAN": "over 2.5", "HISS": "over 2.5"}, "Marcus's_barrier_eV": {"HSE06": 1.74, "DD-r²SCAN": 2.1, "HISS": 1.72, "r²SCAN": "over 2.5"}, "emitted_light_eV": {"HSE06": 3.17, "DD-r²SCAN": 4.04, "HISS": 3.57, "r²SCAN": 3.26}, "its_width_at_0_K_eV": {"HSE06": 0.69, "DD-r²SCAN": 0.68, "HISS": 0.69, "r²SCAN": 0.69}, "absorbed_light_that_frees_the_carrier_eV": {"HSE06": 6.85, "DD-r²SCAN": 8.47, "HISS": 7.85, "r²SCAN": 5.96}, "direct_multiphonon_cross_section_at_300_K_cm²": {"HSE06": "under 1e-24", "DD-r²SCAN": "under 1e-24", "HISS": "under 1e-24", "r²SCAN": "under 1e-24"}, "in_HSE06": {"coupling_eV_per_u½Å": 0.012, "coupling_taken_at": "Al_Si–Mg_Si(-1)", "Sommerfeld_factor_at_300_K": 1.0}}, "hole_capture": {"reaction": "Al_Si–Mg_Si(-1) + h⁺ → Al_Si–Mg_Si(0)", "centre": "attractive", "energy_released_eV": {"HSE06": 2.41, "DD-r²SCAN": 4.06, "HISS": 3.01, "r²SCAN": 1.57}, "barrier_rests_on_an_extended_curve_in": "DD-r²SCAN, HISS and r²SCAN", "barrier_on_the_curves_eV": {"HSE06": "not found, as the level stops moving", "r²SCAN": "0.1 to 0.2, by where the extension begins"}, "Marcus's_barrier_eV": {"HSE06": 0.04, "DD-r²SCAN": 0.39, "HISS": 0.09, "r²SCAN": 0.01}, "emitted_light_eV": {"HSE06": 0.97, "DD-r²SCAN": 2.11, "HISS": 1.12, "r²SCAN": 0.65}, "its_width_at_0_K_eV": {"HSE06": 0.51, "r²SCAN": 0.5}, "absorbed_light_that_frees_the_carrier_eV": {"HSE06": 4.65, "DD-r²SCAN": 6.54, "HISS": 5.4, "r²SCAN": 3.35}, "doubts_on_the_cross_section": "An attractive centre often captures much faster through its hydrogen-like states. A value over 1.0e-14 cm² passes what s-wave scattering allows at 300 K, so it only shows that the capture is very fast.", "direct_multiphonon_cross_section_at_300_K_cm²": {"DD-r²SCAN": 5.4e-18, "HISS": 1.6e-14}, "its_range_among_the_hybrids_in_decades": 3.5, "in_HSE06": {"coupling_eV_per_u½Å": 0.0085, "coupling_taken_at": "Al_Si–Mg_Si(0)", "Sommerfeld_factor_at_300_K": 63.0}}, "agreement_between_methods": {"the_level_lies": {"in the gap's lower half": "HSE06, DD-r²SCAN, HISS and r²SCAN"}, "the_lower_barrier_on_the_curves_is": {"the hole's": "DD-r²SCAN and HISS"}, "the_electron's_capture_is": {"inverted": "HSE06, DD-r²SCAN, HISS and r²SCAN"}, "the_hole's_capture_is": {"inverted": "HSE06, DD-r²SCAN, HISS and r²SCAN"}, "range_of_λ_among_the_hybrids_as_percent_of_its_mean": 18}, "atoms_in_HSE06": {"orbital_that_takes_the_carrier": "By Löwdin's projections at x = 0.5 and one k-point, which can make like atoms differ, it has 44% on O1 (mostly p) and 38% on O3 (mostly p), and 0% on the half of the atoms that is furthest from the defect.", "bonds_and_near_distances_that_change_most_Å_from_0_to_-1": ["Mg1–O1 2.751 → 2.042", "O9–Mg1 2.082 → 2.404", "Al1–O1 2.029 → 1.823", "Mg1–O2 2.364 → 2.503", "O3–O1 1.300 → 1.436", "Si2–O3 1.785 → 1.666"], "columns": "atom | place at x = 0, in Å from the defect's middle | move to x = 1, in Å | moments at x = 0 and 1, in μB | Bader charges likewise", "nearest_atoms": ["Mg1 | -0.56 0.64 -1.59 | -0.28 -0.19 0.28 | 0.01 0.00 | 1.76 1.76", "Al1 | 0.42 -0.32 1.22 | -0.08 0.00 0.03 | 0.01 0.00 | 2.58 2.58", "O1 | -1.54 0.12 0.92 | 0.22 0.01 -0.28 | 0.52 0.00 | -0.38 -0.84", "O2 | 1.28 -0.06 -0.28 | 0.04 -0.08 0.08 | 0.00 0.00 | -1.70 -1.69", "O3 | -2.46 -0.76 0.63 | 0.06 -0.07 0.01 | 0.40 0.00 | -0.51 -0.86", "Si1 | 2.85 -0.05 -0.75 | 0.00 -0.03 0.04 | 0.00 0.00 | 3.34 3.34", "O4 | -1.30 -1.03 -1.96 | -0.14 -0.07 -0.19 | 0.00 0.00 | -1.65 -1.65", "O5 | 0.28 -1.89 1.81 | 0.01 -0.02 0.06 | 0.01 0.00 | -1.67 -1.68", "O6 | 0.75 0.91 2.33 | 0.05 -0.04 0.05 | 0.00 0.00 | -1.67 -1.68", "O7 | 3.94 0.03 0.43 | 0.04 0.02 0.01 | 0.00 0.00 | -1.68 -1.68", "O8 | -2.07 1.69 -1.26 | -0.01 0.14 -0.14 | 0.01 0.00 | -1.65 -1.66", "O9 | 0.85 0.75 -3.12 | -0.05 -0.02 0.07 | 0.00 0.00 | -1.70 -1.69", "Si2 | -4.11 -0.29 1.13 | 0.18 -0.04 -0.04 | 0.02 0.00 | 3.32 3.33", "O10 | -2.26 2.58 -3.71 | -0.15 0.03 -0.16 | 0.00 0.00 | -1.68 -1.68"]}, "curves_in_HSE06": {"columns": "x | Q in u½Å | the cell's energy in eV above its own minimum, of Al_Si–Mg_Si(0) | of Al_Si–Mg_Si(-1). Brackets mark a point that the curve leaves out, as one charge's electrons are changing their state there or before it, and a dash one that wasn't obtained.", "points": ["-1.17 | -4.95 | 2.623 | 7.451", "-0.88 | -3.71 | 1.415 | 5.674", "-0.59 | -2.48 | 0.612 | 4.202", "-0.30 | -1.25 | 0.151 | 2.964", "0.00 | 0.00 | 0.000 | 1.908", "0.25 | 1.06 | 0.102 | 1.168", "0.50 | 2.12 | 0.388 | 0.575", "0.75 | 3.18 | 0.768 | 0.162", "1.00 | 4.24 | 1.104 | 0.000", "1.24 | 5.26 | 1.463 | 0.202", "1.40 | 5.95 | (1.923) | 0.640", "1.57 | 6.66 | (2.735) | 1.448", "1.73 | 7.32 | – | 2.655"]}, "host_crystal": {"primitive_cell_Å": ["4.9192 0.0000 0.0000", "-2.4596 4.2602 0.0000", "0.0000 0.0000 5.4160"], "supercell_matrix": [[-2, 1, 0], [-2, -3, 0], [2, 1, 2]], "nearest_image_Å": 13, "means_over_directions_in_r²SCAN": {"optical_permittivity": 2.4, "static_permittivity": 4.5, "mean_longitudinal_optical_phonon_meV": 124}, "masses_of_one_band_and_valley_in_HSE06": {"electron": {"density_of_states": 0.49, "harmonic_mean": 0.49}, "hole": {"density_of_states": 4.2, "harmonic_mean": 3.0}}}, "notes_on_the_results": {"notes_with_values_in_HSE06_unless_they_name_another_method": ["In Al_Si–Mg_Si(0), Mg has left its site.", "This Al_Si–Mg_Si(-1) lies 0.02 eV above the lowest that was found at that charge. The level between the two charges' lowest states is at 2.38 eV from the valence band's edge.", "In Al_Si–Mg_Si(-1), Mg has left its site.", "In HSE06 the level stops moving along the line before it reaches the valence band. An excited state, which an extended curve may follow, or other motions could still take it there, so this doesn't show that holes are captured slowly.", "In HSE06 the carrier moves to other atoms on the way to the valence band, and the curves follow it. Its first orbital might still reach the band.", "In DD-r²SCAN and HISS the carrier changes its orbital on the defect between the minima. The curves keep to one orbital, so barriers beyond that change are less sure.", "A level that involves a strongly relaxed state can depend on the cell. "]}, "run_times": ["HSE06 relaxation and search for lower electronic states in our DFT code, 3 runs (144 atoms): 19 to 23 s each on one H100.", "HSE06 in our DFT code: both charges' relaxations, the points of both curves, and the searches for lower electronic states (144 atoms): 166 s on one H100.", "HSE06 relaxation of the perfect supercell, and band edges in the primitive cell, in our DFT code (144 atoms): 15 s on one H200.", "HSE06 electron–phonon couplings with the band edges in our DFT code (144 atoms): 115 s on one H100.", "DD-r²SCAN in our DFT code: both charges' relaxations, the points of both curves, and the searches for lower electronic states (144 atoms): 233 s on one H100.", "DD-r²SCAN relaxation of the perfect supercell, and band edges in the primitive cell, in our DFT code (144 atoms): 14 s on one H200.", "HISS in our DFT code: both charges' relaxations, the points of both curves, and the searches for lower electronic states (144 atoms): 269 s on one H100.", "HISS relaxation of the perfect supercell, and band edges in the primitive cell, in our DFT code (144 atoms): 24 s on one H200.", "r²SCAN in our DFT code: both charges' relaxations, the points of both curves, and the searches for lower electronic states (144 atoms): 575 s on 32 vCPUs (AMD EPYC 9755).", "r²SCAN relaxation of the perfect supercell, and band edges in the primitive cell, in our DFT code (144 atoms): 10 s on 32 vCPUs (AMD EPYC)."]}